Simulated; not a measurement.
{"formula": "CrO3", "space_group": "C2/c", "property": "orbital make-up of the electronic states", "method": {"name": "r²SCAN+rVV10, with Löwdin's projections of the states", "program": "our DFT code", "known_error": "In our tests on 61 crystals, our DFT code and VASP agreed within 0.05 eV on a centre and 1 point on a share nine times in ten, but another choice of orbitals often changes a share by 10 to 60% of itself, and typically moves a centre by 0.1 eV, or by 0.3 for an early metal's d and 0.7 for a metal's p."}, "notes": ["Our DFT code projects the states on free atoms' orbitals, made orthogonal by Löwdin's method, and our own script averages over energy, so counts and shares are approximate.", "A shell's centre is the mean energy of the middle 80% of its filled states, over all its element's atoms, and its marks are the means around their 10% and 90% points. Its count includes its share of the bonds, so a formally empty shell has one too.", "What a shell has below the lowest energy that is counted, as in the 2s bands of N, O and F, is left out, so its count can be short.", "Energies are from the valence-band top, and states are counted down to −12 eV. A shell may have gaps between its marks, so its centre is a mean and needn't be a level. Weight in a distant band can pull a mark far out, and the centre too.", "The shares of the highest filled and the lowest empty state are means over any states that are degenerate with them. Those within 0.3 eV can differ, since a flatter band nearby can outweigh that state.", "The rest of the states lies in shells that aren't named, such as most elements' outer s, or in no orbital, as between the atoms. Most metals' empty p shells aren't projected on, so their neighbours' counts and shares take in part of that weight.", "The remaining notes are on the crystal's structure and ground state.", "In a chromate or an alkali metal's vanadate, the gap in r²SCAN+rVV10 can be too wide, as four were by 15 to 23% in our tests."], "values": {"filled_shells": {"Cr 3d": {"electrons_per_atom": 3.9, "centre_eV": -3.52, "lower_mark_eV": -4.8, "upper_mark_eV": -2.1}, "O 2p": {"electrons_per_atom": 4.5, "centre_eV": -2.15, "lower_mark_eV": -4.3, "upper_mark_eV": -0.3}}, "shares_within_0.3_eV_of_the_valence_band_top_percent": {"O 2p": 98, "Cr 3d": 1, "the rest": 1}, "shares_within_0.3_eV_of_the_conduction_band_bottom_percent": {"Cr 3d": 57, "O 2p": 39, "the rest": 4}, "shares_of_the_highest_filled_state_percent": {"O 2p": 99, "the rest": 1}, "shares_of_the_lowest_empty_state_percent": {"Cr 3d": 59, "O 2p": 36, "the rest": 5}}, "structure": {"cell": {"a": 9.706, "b": 8.708, "c": 5.738, "beta": 110.39}, "sites": [["Cr", "8f", 0.2136, 0.0931, 0.2355], ["O", "8f", 0.1159, 0.3985, 0.6631], ["O", "8f", 0.1492, 0.0043, 0.4509], ["O", "8f", 0.1515, 0.2612, 0.1923]], "relaxed_in": "r²SCAN+rVV10", "starting_structure": "a calculated one from the Alexandria database"}, "ground_state": {"method": "r²SCAN+rVV10", "program": "our DFT code", "energy_above_hull_meV_per_atom": 55, "magnetic_order": "none"}, "notes_on_the_results": {"notes": ["The remaining notes are on the crystal's structure and ground state.", "Another structure of this formula, one from the Materials Project in space group Ama2, lies 12 meV per atom below the crystal."]}, "run_times": {"this_property": ["Our DFT code, r²SCAN+rVV10 single point with density of states (16 atoms, 80 k-points, 891-point k-mesh for the density of states): 31 s on 16 vCPUs (AMD EPYC)."]}}